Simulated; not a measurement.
{"formula": "Au2PtIn", "space_group": "P4/mmm", "property": "optical response and colour of a metal", "method": {"name": "r²SCAN", "program": "dft", "known_error": "In our tests on 21 metals, its reflectance near 633 nm missed the measured one by 4 percentage points in the median, but by 19 to 28 in copper, TiN and AuAl₂, and in an earlier test by 38 in VN."}, "notes": ["The spectrum is that of independent particles, without local fields or spin–orbit coupling. The free electrons' damping isn't calculated, but taken as 0.1 eV. The transitions between bands are smeared by 0.1 eV, and their lifetimes, which would smooth peaks and dips, are left out.", "A reflectance is a flat surface's at normal incidence, and the colour is that of its mirror reflection in daylight. They and ε are means over polarisations. The film is free-standing and has that mean ε, and the sunlight is AM1.5G. The sphere is far smaller than the wavelength, and a value for a range is a mean over photon energy. The dip is the lowest clear local minimum from 390 to 750 nm, and its place is only rough.", "r²SCAN puts the filled d bands of Au too high, so any transitions from them begin too low, in a true metal by some tenths of an eV.", "The lowest plasmon is taken as the first energy at which ε₁ rises through zero with an ε₂ under 2, or under 5 if that zero is sharp."], "structure": {"cell": {"a": 4.088, "c": 4.188}, "sites": [["Au", "2e", 0, 0.5, 0.5], ["Pt", "1a", 0, 0, 0], ["In", "1c", 0.5, 0.5, 0]], "relaxed_in": "r²SCAN", "starting_structure": "a calculated one from the Alexandria database"}, "values": {"unscreened_plasma_energy_of_free_electrons_eV": 6.63, "least_unscreened_plasma_energy_over_polarisations_eV": 5.59, "polarisation_of_plasmon_and_onset": "across c", "lowest_plasmon_eV": null, "interband_onset_eV": null, "reflectance_percent": {"450 nm": 48, "550 nm": 51, "633 nm": 50, "650 nm": 50}, "permittivity_at_633_nm": {"ε1": -0.83, "ε2": 15}, "dip_in_reflectance": {"wavelength_nm": 420, "reflectance_percent": 47}, "interband_ε2": {"0.5 eV": 14, "0.75 eV": 14, "1 eV": 23, "1.25 eV": 19, "1.5 eV": 14, "2 eV": 15, "3 eV": 13, "5 eV": 7.3}, "plasmonic_quality_−ε1/ε2_at_633_nm": 0.06, "colour_CIELAB": {"L*": 77, "a*": -1, "b*": 3, "C*": 3}, "sunlight_absorbed_by_an_opaque_piece_percent": 38, "daylight_through_a_10_nm_film_percent": 29, "width_of_hyperbolic_range_eV": 0.0, "absorption_of_a_small_sphere_in_water_um2_per_um3": {"400 to 700 nm": 18, "700 to 1350 nm": 6.3}, "mean_interband_ε2_from_800_to_2500_nm": 17}, "ground_state": {"method": "r²SCAN", "program": "dft", "energy_above_hull_meV_per_atom": 86, "magnetic_order": "none"}, "notes_on_the_results": {"notes": ["The free electrons' plasma energy is 6.63 eV (7.1 across c and 5.6 along c). The plasmon is given for light polarised across c, where the crystal conducts best. That polarisation's ε₁ first rises through zero at 5.64 eV, but with an ε₂ of 5.7 that is too damped to count as a plasmon. That polarisation has no plasmon up to 24 eV.", "Up to 8 eV, the mean ε₂ of the transitions between bands has a local peak of 24 at 1.1 eV. For light polarised across c, the ε₂ of the transitions between bands is already over 1 at 0.3 eV, the lowest energy that is looked at, so no onset is given.", "At 633 nm, by axis, ε is −1.5 + 15i across c and 0.43 + 16i along c.", "The absorption of a small sphere of it in water has no strong, clear peak between 0.5 and 5 eV, but rises to 64 μm² per μm³ by 5 eV. The sphere's plasmon needs ε₁ near −3.5 and a small ε₂.", "From 1.86 eV to 3.19 eV, ε₁ is negative for one polarisation and positive for another, and that is the widest of several such stretches. But to count as hyperbolic it has to be larger in size than ε₂ in both, and no such range is 0.05 eV wide. Within that stretch it comes nearest at 2.68 eV, where ε is −2.5 + 13i across c and 2.8 + 14i along c."]}, "run_times": {"this_property": ["r²SCAN single point with independent-particle optics (4 atoms, 864 k-points, 63 bands, k·p interpolation between the k-points): 35 s on 4 vCPUs (Intel Xeon)."]}}